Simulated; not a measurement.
{"formula": "LaGa(PO4)2", "space_group": "P-3", "property": "band gap under pressure", "method": {"name": "r²SCAN, from cells of slightly less and more volume with the shape and atoms relaxed, at 0 K", "program": "dft", "known_error": "In our tests of r²SCAN on nine mostly stiff crystals without moments, the gap's dE/d ln V was on average 1.0 eV from the measured one and its dE/dP 7 meV per GPa, though a soft crystal's error per GPa can be many times that."}, "notes": ["The remaining notes are on the crystal's structure and ground state.", "The gap in r²SCAN is typically 20 to 30% too narrow, by our tests."], "structure": {"cell": {"a": 4.87, "c": 6.907}, "sites": [["La", "1a", 0, 0, 0], ["Ga", "1b", 0, 0, 0.5], ["P", "2d", "1/3", "2/3", 0.255], ["O", "2d", "1/3", "2/3", 0.0326], ["O", "6g", 0.0729, 0.3366, 0.3197]], "relaxed_in": "r²SCAN", "starting_structure": "a calculated one from the Alexandria database"}, "values": {"gap_slope_with_pressure_meV_per_GPa": 54.6, "gap_slope_with_log_volume_eV": -3.82, "least_direct_gap_slope_with_log_volume_eV": -4.17, "hydrostatic_bulk_modulus_GPa": 70.0}, "ground_state": {"method": "r²SCAN", "program": "dft", "energy_above_hull_meV_per_atom": 40, "band_gap_eV": 4.91, "magnetic_order": "none"}, "notes_on_the_results": {"notes": ["With 2% less and more volume (steps of 0.02 in ln V), and the shape and atoms relaxed, the pressure changes by +1.49 and −1.31 GPa, which is a bulk modulus of 70.0 GPa. Each 1% of volume changes a by 0.46% and c by 0.08%.", "The r²SCAN gap changes by +78 meV when squeezed and by −75 meV when stretched, so dE/d ln V is −3.82 eV and dE/dP is 54.6 meV per GPa.", "The least direct gap changes by +85 meV when squeezed and by −82 meV when stretched, so its dE/d ln V is −4.17 eV and its dE/dP is 59.6 meV per GPa."]}, "run_times": {"this_property": ["r²SCAN relaxation in a fixed cell, 7 runs (12 atoms, 288 k-points): from 8 s (1 step) to 14 s (4 steps) on 16 vCPUs (AMD EPYC), summing to 72 s.", "r²SCAN single point with band energies, 3 runs (12 atoms, 81 k-points): from 9 s (bands at 32 k-points) to 11 s (bands at 50 k-points) on 4 vCPUs (AMD EPYC), summing to 30 s.", "Together these used 21 vCPU-minutes."]}}